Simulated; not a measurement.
{"formula": "Tm6Mn23", "space_group": "Fm-3m", "property": "orbital make-up of the electronic states", "method": {"name": "r²SCAN, with Löwdin's projections of the states", "program": "our DFT code", "known_error": "In our tests on 61 crystals, our DFT code and VASP agreed within 0.05 eV on a centre and 1 point on a share nine times in ten, but another choice of orbitals often changes a share by 10 to 60% of itself, and typically moves a centre by 0.1 eV, or by 0.3 for an early metal's d and 0.7 for a metal's p."}, "notes": ["Our DFT code projects the states on free atoms' orbitals, made orthogonal by Löwdin's method, and our own script averages over energy, so counts and shares are approximate.", "A shell's centre is the mean energy of the middle 80% of its filled states, over all its element's atoms, and its marks are the means around their 10% and 90% points. Its count includes its share of the bonds, so a formally empty shell has one too.", "Energies are from the Fermi level, and states are counted down to −12 eV, or −17 for Tm 5d. A shell may have gaps between its marks, so its centre is a mean and needn't be a level. Weight in a distant band can pull a mark far out, and the centre too.", "Densities of states are of both spins, and are converged to about 5%, except beside narrow peaks and in dips. Those at the Fermi level are averaged over about 0.1 eV, so beside a steep edge they take in its tail.", "The rest of the states lies in shells that aren't named, such as most elements' outer s, or in no orbital, as between the atoms. Most metals' empty p shells aren't projected on, so their neighbours' counts and shares take in part of that weight.", "The d shell of Tm is wide enough to take in part of the neighbours' states, so its weight in the filled states and at the Fermi level can be too high.", "The remaining notes are on the crystal's structure and ground state.", "Tm is calculated as trivalent, with its 4f electrons held in the core, so their moment and levels are left out. Its PAW file is pslibrary's, regenerated with an added f projector that was set by agreement with VASP.", "r²SCAN can give a metal moments that are too large, or that the real one lacks, and can choose the wrong order.", "r²SCAN's large moments on Mn made several metals' volumes over 5% too large in our tests."], "structure": {"cell": {"a": 12.6}, "sites": [["Tm", "24e", 0.2964, 0, 0], ["Mn", "4a", 0, 0, 0], ["Mn", "24d", 0, 0.25, 0.25], ["Mn", "32f", 0.1194, 0.1194, 0.1194], ["Mn", "32f", 0.3229, 0.3229, 0.3229]], "relaxed_in": "r²SCAN", "starting_structure": "a calculated one from the Materials Project"}, "values": {"filled_shells": {"Tm 5d": {"electrons_per_atom": 2.3, "centre_eV": -2.05, "lower_mark_eV": -4.5, "upper_mark_eV": -0.3}, "Mn 3d": {"electrons_per_atom": 5.6, "centre_eV": -3.05, "lower_mark_eV": -4.2, "upper_mark_eV": -1.0}}, "states_at_the_fermi_level_per_eV_per_atom": 0.44, "mean_states_per_eV_per_atom_in_ranges_from_the_fermi_level": {"−1.5 to 0 eV": 0.78, "−0.3 to 0 eV": 0.59, "0 to 0.3 eV": 0.59, "0 to 1.5 eV": 1.12}, "shares_at_the_fermi_level_percent": {"Mn 3d": 50, "Tm 5d": 24, "the rest": 26}, "states_at_the_fermi_level_per_eV_per_atom_of_its_element": {"Tm 5d": 0.52, "Mn 3d": 0.28}}, "ground_state": {"method": "r²SCAN", "program": "our DFT code", "energy_above_hull_meV_per_atom": 0, "magnetic_order_without_4f_moments": "ferrimagnetic"}, "notes_on_the_results": {"notes": ["Within 1.5 eV of the Fermi level the density of states, per eV and atom and averaged over about 0.1 eV, is highest (1.99) at the upper end of that range. Within 1.5 eV of the Fermi level it is lowest (0.44) at the Fermi level."]}, "run_times": {"this_property": ["Our DFT code, r²SCAN single point with density of states (29 atoms, 5×5×5 k-mesh, 9×9×9 k-mesh for the density of states, spin-polarised): 1.8 min on 16 vCPUs (AMD EPYC)."]}}